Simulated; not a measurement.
{"formula": "Y4IrAg", "space_group": "F-43m", "property": "electric field gradients and quadrupole couplings", "method": {"name": "r²SCAN", "program": "dft", "known_error": "These runs use's own PAW data, which differ from the ground state's."}, "notes": ["The gradients are for atoms at rest. Vzz is the tensor's principal value of largest size. A coupling is the size of eQVzz/h, for the isotope's tabulated quadrupole moment Q (Stone, IAEA, INDC(NDS)-0833, 2021). A site's number counts its element's sites in the structure's order.", "Spin–orbit coupling is left out, which can move the gradients at and beside Ir. In our tests it moved some heavy elements' by next to nothing, and Bi's in Bi₂Se₃ by over half."], "caution": "Some of these results are doubtful; see the notes after them.", "values": {"sites": {"Y1": {"Vzz_1e21_V_per_m2": -1.64, "asymmetry": 0.0}, "Y2": {"Vzz_1e21_V_per_m2": 0.74, "asymmetry": 0.64}, "Y3": {"Vzz_1e21_V_per_m2": -9.23, "asymmetry": 0.14}, "Ir": {"Vzz_1e21_V_per_m2": 25.2, "asymmetry": 0.0, "Vzz_axis": "along ⟨111⟩", "isotope": "191Ir", "quadrupole_coupling_size_MHz": 497, "highest_NQR_line_MHz": 248}, "Ag": {"Vzz_1e21_V_per_m2": -2.51, "asymmetry": 0.0}}}, "structure": {"cell": {"a": 13.518}, "sites": [["Y", "16e", 0.1013, 0.1013, 0.1013], ["Y", "24f", 0.3126, 0, 0], ["Y", "24g", 0.5607, 0.25, 0.25], ["Ir", "16e", 0.892, 0.892, 0.892], ["Ag", "16e", 0.3306, 0.3306, 0.3306]], "relaxed_in": "r²SCAN", "starting_structure": "a calculated one from the Alexandria database"}, "ground_state": {"method": "r²SCAN", "program": "dft", "energy_above_hull_meV_per_atom": 12, "magnetic_order": "none"}, "notes_on_the_results": {"notes": ["Among the atoms of Ir, Vzz lies along 4 different directions.", "By Löwdin's projections in the DFT code, Ir's d orbitals hold 8.18 electrons, and dxy + dx²−y² − (dxz + dyz)/2 − dz² is −0.02, with z along the axis of Vzz. These counts move charge from anions to cations, so they compare only between sites with like neighbours, and to about 0.03 electron. A positive imbalance makes Vzz more positive, but uneven p orbitals, which aren't counted, often outweigh it.", "The gradient at Ir is less sure than the known error says.", "At Y1, Y2, Y3 and Ag, a coarser mesh of k-points may change the gradient by up to a quarter, or by 0.04 × 10²¹ V/m² where it is small."]}, "run_times": {"this_property": ["r²SCAN single point with electric field gradients (24 atoms, 7×7×7 k-mesh): 1.8 min on 4 vCPUs (Intel Xeon).", "r²SCAN single point with electric field gradients on a coarser k-mesh as a check (24 atoms, 6×6×6 k-mesh): 56 s on 4 vCPUs (Intel Xeon).", "r²SCAN single point (24 atoms, 6×6×6 k-mesh): 50 s on 16 vCPUs (Intel Xeon).", "Together these used 24 vCPU-minutes."]}}